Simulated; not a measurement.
{"formula": "V3O3(PO4)", "space_group": "R3m", "property": "band gap", "method": {"name": "HSE06, without phonons or spin–orbit coupling", "program": "dft", "known_error": "In our tests on seven magnetic oxides of Ti or V, HSE06's gap was 0.9 to 2.2 eV wider than the measured one."}, "notes": ["The least direct gap is taken within one spin.", "Excitations within a partly filled d shell can absorb light far below this gap.", "Coordinates of k are in the reciprocal axes of the conventional cell.", "The remaining notes are on the crystal's structure and ground state.", "r²SCAN+U can choose the wrong magnetic order, or give one to a crystal that really has none."], "values": {"band_gap_eV": 2.8, "gap_type": "indirect", "valence_top_at": "zone-boundary point k = (0, 1, 0.5)", "conduction_bottom_at": "zone-boundary point k = (0.5, 0, 0.5)", "least_direct_gap_eV": 2.96, "least_direct_gap_at": "Γ", "sizes_of_the_largest_moments_within_atomic_spheres_μB": {"V": 1.52}}, "structure": {"cell": {"a": 8.012, "c": 6.942}, "sites": [["V", "9b", 0.1278, 0.8722, 0], ["P", "3a", 0, 0, 0.5945], ["O", "3a", 0, 0, 0.8233], ["O", "9b", 0.2098, 0.7902, 0.7733], ["O", "9b", 0.2278, 0.7722, 0.2019]], "relaxed_in": "r²SCAN+U (U = 1 eV on V)", "starting_structure": "a calculated one from the Open Quantum Materials Database"}, "ground_state": {"method": "r²SCAN+U", "program": "dft", "energy_above_hull_meV_per_atom": 20, "band_gap_eV": 1.32, "magnetic_order": "ferromagnetic"}, "notes_on_the_results": {"notes": ["Both edges belong to the majority spin."]}, "run_times": {"this_property": ["HSE06 single point with band energies (11 atoms, 4×4×4 k-mesh, bands at 1 k-point, spin-polarised): 43 s on 16 vCPUs (AMD EPYC)."]}}